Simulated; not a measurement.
{"formula": "Sc2NiIr", "space_group": "P4/mmm", "property": "relaxed structure and formation energy", "method": {"name": "r²SCAN", "program": "dft", "known_error": "On alloys and other crystals with few anions or none in our tests, it missed measured formation enthalpies by 0.05 eV per atom and volumes by 1.5% on average. Its competing phases and elements may have used any of our builds. Put on one zero, their energies agreed within 0.13 meV per atom in nine of ten, but about one magnetic run in fifty ended in another state."}, "notes": ["A learned potential took the relaxation's first steps, and DFT finished it. No distortion of lower symmetry was looked for, except any that an order of spins or orbitals brings, so the crystal may be unstable against one.", "The values with spin–orbit coupling rest on a further run, with no atom moved. All the others leave it out.", "The hull is built from a list of measured and predicted phases of these elements, in the same method. Most of those were relaxed by a learned potential and then loosely by DFT, which in a few left the potential's cell as it was.", "In our tests the cohesive energies of 22 transition metals missed by 0.4 eV per atom on average, and a compound carries its elements' errors in proportion.", "The states at the Fermi level are averaged over about 0.1 eV.", "The formation energy is relative to hcp Sc (ferromagnetic in r²SCAN, unlike the real metal; the moments lower that metal by about 40 meV per Sc atom), ferromagnetic fcc Ni and fcc Ir."], "values": {"formation_energy_eV_per_atom": -0.797, "energy_above_hull_meV_per_atom": 30, "cohesive_energy_eV_per_atom": 5.75, "band_gap_eV": 0.0, "states_at_fermi_level_per_eV_per_atom": 0.52, "unenhanced_sommerfeld_coefficient_mJ_per_K2_per_mol_of_atoms": 1.23, "density_g_per_cm3": 8.77, "volume_Å3_per_atom": 16.13, "magnetic_order": "none", "formation_energy_with_spin_orbit_eV_per_atom": -0.787, "band_gap_with_spin_orbit_eV": 0.0, "states_at_fermi_level_with_spin_orbit_per_eV_per_atom": 0.53, "dimensions_of_bonding": 3, "is_polar": false, "nearest_neighbours_Å": {"Sc–Ni": 2.74, "Sc–Ir": 2.77}, "neighbours": {"Sc": "4 Ni at 2.74 Å, 4 Ir at 2.77 Å and 6 Sc (4 at 3.16, 1 at 3.17 and 1 at 3.29 Å)", "Ni": "8 Sc at 2.74 Å, 4 Ni at 3.16 Å and 2 Ir at 3.23 Å", "Ir": "8 Sc at 2.77 Å, 4 Ir at 3.16 Å and 2 Ni at 3.23 Å"}, "lowest_mixture_of_other_formulas": [{"formula": "Sc3Ni2Ir", "space_group": "P-3m1", "share_of_atoms": 0.5, "formation_energy_eV_per_atom": -0.703, "structure_is_from": "Alexandria"}, {"formula": "Sc3NiIr2", "space_group": "P-3m1", "share_of_atoms": 0.5, "formation_energy_eV_per_atom": -0.923, "structure_is_by_analogy": true}], "energy_above_that_mixture_meV_per_atom": 17}, "structure": {"cell": {"a": 3.159, "c": 6.463}, "sites": [["Sc", "2g", 0, 0, 0.2456], ["Ni", "1c", 0.5, 0.5, 0], ["Ir", "1d", 0.5, 0.5, 0.5]], "relaxed_in": "r²SCAN", "before_relaxation": {"source": "a calculated one from the Open Quantum Materials Database", "space_group": "P4/mmm", "cell": {"a": 3.165, "c": 6.499}, "sites": [["Sc", "2g", 0, 0, 0.2456], ["Ni", "1c", 0.5, 0.5, 0], ["Ir", "1d", 0.5, 0.5, 0.5]]}}, "notes_on_the_results": {"notes": ["The crystal lies 30 meV per atom above another structure of this formula, one from the Materials Project in space group Fm-3m. That structure has a formation energy of −0.826 eV per atom and 16.2 Å³ per atom, and is listed with 4 atoms in its primitive cell. On its own mesh of k-points, that structure's gap is zero in r²SCAN.", "No lower state came from starting with parallel or opposed spins."]}, "run_times": {"relaxation_and_ground_state": ["The learned potential PET-OMat, first guess at the structure, which DFT may not use (4 atoms): 11 s on 4 vCPUs (AMD EPYC).", "r²SCAN single point, 16 runs: from 3 s (4 atoms, 486 k-points, light settings) to 27 s (8 atoms, 256 k-points, spin-polarised, light settings) on 4 vCPUs, summing to 3.5 min.", "r²SCAN relaxation (4 atoms, 576 k-points, 5 steps): 7 s on 4 vCPUs (AMD EPYC).", "r²SCAN relaxation (4 atoms, 3,150 k-points, 5 steps): 15 s on 16 vCPUs (Intel Xeon).", "r²SCAN single point with band energies (4 atoms, 648 k-points, bands at 306 k-points): 9 s on 4 vCPUs (AMD EPYC).", "r²SCAN single point with density of states (4 atoms, 2,250 k-points): 12 s on 4 vCPUs (AMD EPYC).", "r²SCAN+SOC single point with density of states (4 atoms, 2,250 k-points): 10 s on 16 vCPUs (AMD EPYC).", "Together these used 23 vCPU-minutes."]}}